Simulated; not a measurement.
{"formula": "CsKSnF4", "space_group": "I4mm", "property": "electric field gradients and quadrupole couplings", "method": {"name": "r²SCAN+rVV10", "program": "dft", "known_error": "In our tests on 74 crystals, 83 quadrupole couplings of various elements lay typically 10% from the measured ones, and within 25% four times in five, though small ones can be far off."}, "notes": ["The gradients are for atoms at rest. Vzz is the tensor's principal value of largest size. A coupling is the size of eQVzz/h, for the isotope's tabulated quadrupole moment Q (Stone, IAEA, INDC(NDS)-0833, 2021). A site's number counts its element's sites in the structure's order.", "Spin–orbit coupling is left out, which can move the gradients at and beside Sn. In our tests it moved some heavy elements' by next to nothing, and Bi's in Bi₂Se₃ by over half.", "The remaining notes are on the crystal's structure and ground state.", "The gap of a halide in r²SCAN+rVV10 is typically 25 to 35% too narrow, by our tests."], "structure": {"cell": {"a": 4.27, "c": 16.836}, "sites": [["Cs", "2a", 0, 0, 0], ["K", "2a", 0, 0, 0.3262], ["Sn", "2a", 0, 0, 0.6937], ["F", "2a", 0, 0, 0.4733], ["F", "2a", 0, 0, 0.8182], ["F", "4b", 0, 0.5, 0.2282]], "relaxed_in": "r²SCAN+rVV10", "starting_structure": "a calculated one from the Alexandria database"}, "values": {"sites": {"Cs": {"Vzz_1e21_V_per_m2": 9.17, "asymmetry": 0.0, "isotope": "133Cs", "quadrupole_coupling_size_MHz": 0.761, "highest_NQR_line_MHz": 0.163}, "K": {"Vzz_1e21_V_per_m2": -2.69, "asymmetry": 0.0, "Vzz_axis": "along c (towards a neighbouring F)", "isotope": "39K", "quadrupole_coupling_size_MHz": 3.92, "highest_NQR_line_MHz": 1.96}, "Sn": {"Vzz_1e21_V_per_m2": -23.2, "asymmetry": 0.0}, "F1": {"Vzz_1e21_V_per_m2": -1.1, "asymmetry": 0.0}, "F2": {"Vzz_1e21_V_per_m2": 8.68, "asymmetry": 0.0}, "F3": {"Vzz_1e21_V_per_m2": 7.53, "asymmetry": 0.23}}}, "ground_state": {"method": "r²SCAN+rVV10", "program": "dft", "energy_above_hull_meV_per_atom": 75, "magnetic_order": "none"}, "run_times": {"this_property": ["r²SCAN+rVV10 single point with electric field gradients (7 atoms, 243 k-points): 20 s on 4 vCPUs (Intel Xeon)."]}}